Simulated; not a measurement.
{"formula": "SrScSn", "space_group": "P4/nmm", "property": "electric field gradients and quadrupole couplings", "method": {"name": "r²SCAN", "program": "dft", "known_error": "In our tests on 74 crystals, none a known magnet or with a U, 83 quadrupole couplings lay typically 10% from the measured ones, but small ones can be far off, and in four salts with nearly degenerate d orbitals Fe's Mössbauer splittings were mostly 1.6 to 3 times too large."}, "notes": ["The gradients are for atoms at rest. Vzz is the tensor's principal value of largest size. A coupling is the size of eQVzz/h, for the isotope's tabulated quadrupole moment Q (Stone, IAEA, INDC(NDS)-0833, 2021).", "Spin–orbit coupling is left out, which can move the gradients at and beside Sn. In our tests it moved some heavy elements' by next to nothing, and Bi's in Bi₂Se₃ by over half.", "The gradients are those of the magnetic state, whose order, uneven filling of the orbitals or slight distortion can give a site a gradient or an asymmetry that the structure's symmetry forbids. Where it makes a site's atoms differ, the largest is given. An NQR line leaves out the hyperfine field of that order, which would split it.", "The remaining notes are on the crystal's structure and ground state.", "r²SCAN can give a metal moments that are too large, or that the real one lacks, and can choose the wrong order."], "caution": "Some of these results are doubtful; see the notes after them.", "values": {"sites": {"Sr": {"Vzz_1e21_V_per_m2": -0.95, "asymmetry": 0.0, "isotope": "87Sr", "quadrupole_coupling_size_MHz": 7.03, "highest_NQR_line_MHz": 1.17}, "Sc": {"Vzz_1e21_V_per_m2": 0.96, "asymmetry": 0.0, "Vzz_axis": "along c", "isotope": "45Sc", "quadrupole_coupling_size_MHz": 5.13, "highest_NQR_line_MHz": 1.1}, "Sn": {"Vzz_1e21_V_per_m2": 3.74, "asymmetry": 0.0}}}, "structure": {"origin_choice": 2, "cell": {"a": 4.756, "c": 8.34}, "sites": [["Sr", "2c", 0.25, 0.25, 0.347], ["Sc", "2a", 0.75, 0.25, 0], ["Sn", "2c", 0.25, 0.25, 0.7737]], "relaxed_in": "r²SCAN", "starting_structure": "a calculated one from the Alexandria database"}, "ground_state": {"method": "r²SCAN", "program": "dft", "energy_above_hull_meV_per_atom": 0, "magnetic_order": "ferromagnetic", "kind_of_order_is_decided_in_this_method": false}, "notes_on_the_results": {"notes": ["At Sr and Sn, a coarser mesh of k-points may change the gradient by up to a quarter, or by 0.04 × 10²¹ V/m² where it is small.", "The remaining notes are on the crystal's structure and ground state.", "The magnetic order is undecided, since the lowest states are too close to rank with confidence."]}, "run_times": {"this_property": ["r²SCAN single point with electric field gradients, 2 runs (6 atoms, spin-polarised): 17 s (968 k-points) and 28 s (2,016 k-points) on 16 vCPUs (AMD EPYC)."]}}